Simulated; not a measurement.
{"formula": "AgAuGa2Se4", "space_group": "I-4", "property": "relaxed structure and formation energy", "method": {"name": "r²SCAN+rVV10", "program": "dft", "known_error": "On compounds with a large volume per atom in our tests, it missed measured formation enthalpies by 0.06 eV per atom and volumes by 1.7% on average. Its competing phases and elements may have used any of our builds. Put on one zero, their energies agreed within 0.13 meV per atom in nine of ten, but about one magnetic run in fifty ended in another state."}, "notes": ["A learned potential took the relaxation's first steps, and DFT finished it. No distortion of lower symmetry was looked for, except any that an order of spins or orbitals brings, so the crystal may be unstable against one.", "The values with spin–orbit coupling rest on a further run, with no atom moved. All the others leave it out.", "The hull is built from a list of measured and predicted phases of these elements, in the same method. Most of those were relaxed by a learned potential and then loosely by DFT, which in a few left the potential's cell as it was.", "In our tests the cohesive energies of 22 transition metals missed by 0.4 eV per atom on average, and a compound carries its elements' errors in proportion.", "A label such as Ga1 counts that element's sites, in the structure's order.", "The formation energy is relative to fcc Ag, fcc Au, α-Ga and trigonal Se.", "Our list of phases has no other structure of this formula, so none was compared.", "r²SCAN+rVV10 puts Cu's and Ag's filled d levels too high, so such a compound's gap is typically 0.6 to 1.1 eV too narrow, and can close."], "caution": "Some of these results are doubtful; see the notes after them.", "values": {"formation_energy_eV_per_atom": -0.431, "energy_above_hull_meV_per_atom": 54, "cohesive_energy_eV_per_atom": 3.41, "band_gap_eV": 0.25, "gap_is_direct": true, "least_direct_gap_eV": 0.25, "density_g_per_cm3": 6.5, "volume_Å3_per_atom": 24.29, "magnetic_order": "none", "formation_energy_with_spin_orbit_eV_per_atom": -0.424, "band_gap_with_spin_orbit_eV": 0.2, "least_direct_gap_with_spin_orbit_eV": 0.2, "dimensions_of_bonding": 3, "is_polar": false, "nearest_neighbours_Å": {"Ga–Se": 2.42, "Au–Se": 2.6, "Ag–Se": 2.62}, "neighbours": {"Ag": "4 Se at 2.62 Å [AgSe₄ tetrahedron, angles 106 to 116°]", "Au": "4 Se at 2.60 Å [AuSe₄ tetrahedron, angles 106 to 116°]", "Ga1": "4 Se at 2.42 Å [GaSe₄ tetrahedron]", "Ga2": "4 Se at 2.42 Å [GaSe₄ tetrahedron]", "Se": "2 Ga at 2.42 Å, 1 Au at 2.60 Å and 1 Ag at 2.62 Å"}, "lowest_mixture_of_other_formulas": [{"formula": "AgGaSe2", "space_group": "I-42d", "share_of_atoms": 0.5, "formation_energy_eV_per_atom": -0.515, "structure_is_from": "the Materials Project"}, {"formula": "Ga2Se3", "space_group": "Cc", "share_of_atoms": 0.312, "formation_energy_eV_per_atom": -0.694, "structure_is_from": "the Materials Project"}, {"formula": "AuSe", "space_group": "C2/m", "share_of_atoms": 0.125, "formation_energy_eV_per_atom": -0.088, "structure_is_from": "the Materials Project"}, {"formula": "Au", "share_of_atoms": 0.062}], "energy_above_that_mixture_meV_per_atom": 54}, "structure": {"cell": {"a": 5.934, "c": 11.039}, "sites": [["Ag", "2a", 0, 0, 0], ["Au", "2c", 0, 0.5, 0.25], ["Ga", "2b", 0, 0, 0.5], ["Ga", "2d", 0, 0.5, 0.75], ["Se", "8g", 0.2223, 0.2484, 0.6258]], "relaxed_in": "r²SCAN+rVV10", "before_relaxation": {"source": "a calculated one from the Open Quantum Materials Database", "space_group": "I-4", "cell": {"a": 6.005, "c": 11.37}, "sites": [["Ag", "2a", 0, 0, 0], ["Au", "2c", 0, 0.5, 0.25], ["Ga", "2b", 0, 0, 0.5], ["Ga", "2d", 0, 0.5, 0.75], ["Se", "8g", 0.2249, 0.2481, 0.6259]]}}, "notes_on_the_results": {"notes": ["With a gap as narrow as this crystal's, r²SCAN+rVV10 can put the wrong valley lowest, as it does in Ge.", "Through its 4 Se, Ag shares corners with 4 Au and 8 Ga. Through its 4 Se, Au shares corners with 4 Ag and 8 Ga. Through its 4 Se, each Ga shares corners with 4 Ag, 4 Au and 4 Ga (Ga–Se–Ga 114°).", "No moments survive from a start with parallel spins.", "The band gap is direct, at Γ.", "Spin–orbit coupling changes the gap by at most a third, and on average narrows the direct gaps by under a third of the least one, so the bands are taken not to be inverted by it."]}, "run_times": {"relaxation_and_ground_state": ["The learned potential PET-MAD, first guess at the structure, which DFT may not use (8 atoms): 10 s on 4 vCPUs (Intel Xeon).", "r²SCAN+rVV10 single point, 6 runs (8 atoms): from 7 s (75 k-points, light settings) to 30 s (4×4×4 k-mesh, spin-polarised) on 4 vCPUs (AMD EPYC), summing to 1.8 min.", "r²SCAN+rVV10 relaxation (8 atoms, 5×5×5 k-mesh, 5 steps): 9 s on 16 vCPUs (AMD EPYC).", "r²SCAN+rVV10 single point with band energies (8 atoms, 128 k-points, bands at 97 k-points): 14 s on 16 vCPUs (AMD EPYC).", "r²SCAN+rVV10 single point with band energies, 2 runs (8 atoms, 128 k-points, bands at 3 k-points): 12 to 13 s each on 4 vCPUs (AMD EPYC).", "r²SCAN+rVV10+SOC single point with band energies, 2 runs (8 atoms, 75 k-points): 12 s (bands at 7 k-points) and 53 s (with a search for the band edges over many further k-points) on 16 vCPUs (AMD EPYC).", "Together these used 33 vCPU-minutes."]}}